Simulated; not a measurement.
{"formula": "KBa2Cr2F11", "space_group": "I4/mmm", "property": "orbital make-up of the electronic states", "method": {"name": "r²SCAN+U (U = 1 eV on Cr), with Löwdin's projections of the states", "program": "our DFT code", "known_error": "In our tests on eleven compounds of Cr to Ni, VASP's U, which acts on other orbitals than our DFT code's, gave the d states 1 to 9 points more of the valence edge, in one made the lowest empty state another band's, and moved the d states' centre up by up to 0.4 eV and the anion's p down by up to 0.6 in the five where those were compared, while another choice of orbitals often changes a share by 10 to 60% of itself."}, "notes": ["Our DFT code projects the states on free atoms' orbitals, made orthogonal by Löwdin's method, and our own script averages over energy, so counts and shares are approximate.", "A shell's centre is the mean energy of the middle 80% of its filled states, over all its element's atoms, and its marks are the means around their 10% and 90% points. Its count includes its share of the bonds, so a formally empty shell has one too.", "What a shell has below the lowest energy that is counted, as in the 2s bands of N, O and F, is left out, so its count can be short.", "Energies are from the valence-band top, and states are counted down to −12 eV, or −17 for K 3p and Ba 5p. A shell may have gaps between its marks, so its centre is a mean and needn't be a level. Weight in a distant band can pull a mark far out, and the centre too.", "The U lowers the filled states of the shell that it acts on and raises the empty ones, so these figures depend on its size.", "The shares of the highest filled and the lowest empty state are means over any states that are degenerate with them. Those within 0.3 eV can differ, since a flatter band nearby can outweigh that state.", "The rest of the states lies in shells that aren't named, such as most elements' outer s, or in no orbital, as between the atoms. Most metals' empty p shells aren't projected on, so their neighbours' counts and shares take in part of that weight.", "The empty d shell of Ba is projected on for the shares, and not for the counts.", "The d shell of Ba is wide enough to take in part of the neighbours' states, so its weight in the filled states can be too high.", "These states are calculated without spin–orbit coupling, which would split Ba 5p.", "The remaining notes are on the crystal's structure and ground state.", "In our tests on five chlorides and bromides, the gap in r²SCAN with a U was up to 1.5 eV too narrow. We have tested no fluoride, whose gap may be several eV too narrow.", "r²SCAN+U can choose the wrong magnetic order, or give one to a crystal that really has none."], "values": {"filled_shells": {"K 3p": {"electrons_per_atom": 6.0, "centre_eV": -11.64, "lower_mark_eV": -11.7, "upper_mark_eV": -11.6}, "Ba 5p": {"electrons_per_atom": 5.9, "centre_eV": -10.51, "lower_mark_eV": -10.7, "upper_mark_eV": -9.3}, "Cr 3d": {"electrons_per_atom": 3.9, "centre_eV": -2.01, "lower_mark_eV": -5.0, "upper_mark_eV": -0.1}, "F 2p": {"electrons_per_atom": 5.7, "centre_eV": -3.47, "lower_mark_eV": -4.9, "upper_mark_eV": -2.5}}, "shares_within_0.3_eV_of_the_valence_band_top_percent": {"Cr 3d": 70, "F 2p": 26, "Ba 5d": 1, "the rest": 3}, "shares_within_0.3_eV_of_the_conduction_band_bottom_percent": {"Cr 3d": 74, "F 2p": 17, "Ba 5d": 1, "the rest": 8}, "shares_of_the_highest_filled_state_percent": {"Cr 3d": 69, "F 2p": 28, "Ba 5d": 1, "the rest": 2}, "shares_of_the_lowest_empty_state_percent": {"Cr 3d": 76, "F 2p": 13, "Ba 5d": 2, "the rest": 9}}, "structure": {"cell": {"a": 5.878, "c": 15.277}, "sites": [["K", "2a", 0, 0, 0], ["Ba", "4d", 0, 0.5, 0.25], ["Cr", "4e", 0, 0, 0.3766], ["F", "2b", 0, 0, 0.5], ["F", "4e", 0, 0, 0.2519], ["F", "16m", 0.2296, 0.2296, 0.3693]], "relaxed_in": "r²SCAN+U (U = 1 eV on Cr)", "starting_structure": "a calculated one, made by putting other elements into a structure from the Materials Project or the Crystallography Open Database and relaxing it with the learned potential PET-OMat"}, "ground_state": {"method": "r²SCAN+U", "program": "our DFT code", "energy_above_hull_meV_per_atom": 27, "magnetic_order": "antiferromagnetic"}, "notes_on_the_results": {"notes": ["The highest energy at which K 3p holds most of the states is −11.58 eV, and the next band begins 0.75 eV above that. The highest energy at which Ba 5p holds most of the states is −10.28 eV, and the next band begins 4.20 eV above that."]}, "run_times": {"this_property": ["Our DFT code, r²SCAN+U single point with density of states, 2 runs (16 atoms, 5×5×5 k-mesh, 10×10×10 k-mesh for the density of states, spin-polarised): 55 s to 1.9 min each on 16 vCPUs.", "Of these, the runs added for the analysis of the shells (methods run: r²SCAN+U) used 30 vCPU-minutes.", "Of these, the runs added for the analysis of the band edges (methods run: r²SCAN+U) used 15 vCPU-minutes.", "A calculation may also rest on runs that weren't added for it."]}}